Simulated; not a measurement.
{"material": "amorphous P₁₄Se₈₆", "nominal_atomic_percent": {"P": 14.0, "Se": 86.0}, "how_its_cells_were_made": "A learned potential (a NEP) cooled 6 melts of about 100 atoms (starting temperature 1200 K) at 0.7 K/ps, under 0.3 GPa, and another, PET-MAD, annealed them. VASP, in r²SCAN+rVV10 without spin, then relaxed each glass's atoms and volume at 0 K. The melts were cooled under a load, which was chosen to bring six trial glasses near their measured densities. So fast a quench leaves more disorder than a real glass has, and the composition may really crystallise or unmix.", "cells": 6, "density": {"method": "The volume that VASP's r²SCAN+rVV10 gave after the learned potential's quench.", "known_error": "It was about 4% under the measured density in 32 chalcogenide glasses and films.", "g_per_cm3": 4.04}, "thermal_conductivity": {"method": "Calculated by the harmonic theory of Allen and Feldman, in r²SCAN+rVV10 without spin, by our plane-wave PAW DFT code. That relaxed each cell's atoms again at its volume, to 0.003 eV/Å, and found its force constants by perturbation theory, at 300 eV and Γ. They were interpolated to 4×4×4 wavevectors, with the long-ranged forces of the Born charges. Those forces are left out in cells 3 and 4, where the filled and empty levels at that k-point, which may be a defect's, lie within 0.5 eV, and the levels there are smeared by 0.05 eV. A mode's diffusivity sums its couplings to the others by the heat flux, and we gave that sum's delta function a Gaussian's standard deviation of 0.36 to 0.39 meV, which is four spacings of the lower half of the modes. The modes have Bose–Einstein statistics, and the structure is frozen at every temperature. Anharmonicity, the long free paths of sound waves, any electrons' heat and a film's interfaces are left out.", "known_error": "It usually reads low, and it failed its check on changes. For about 35 chalcogenide glasses and films at room temperature, it gave a median of about 0.75 of the measured value, and 0.6 to 1.15 for eight in ten. Most bulk selenides read about 0.7, as did Ge₂Sb₂Te₅, the best-measured film, while one laboratory's films and two Te-rich glasses mostly read high. It followed the changes among bulk Ge–Ga–Se glasses, but among like tellurides it did worse than assuming none. Other temperatures are unchecked, and many such glasses soften or crystallise below 600 K.", "numerical_tests": "In tests on about ten chalcogenide cells, another k-point moved the value at 300 K by up to 4%, and the recommended 500 eV by about 1% at most. Leaving out the Born charges' forces lowered it by 2 to 6%. VASP's force constants, with our own sum, gave 7% more in one cell. Twice the atoms moved GeSe₂'s by −1 ± 3%.", "cautions": ["Some of these results are doubtful; see the notes after them."], "at_300_k_w_per_m_k": 0.141, "its_standard_error_over_the_cells": 0.003, "by_cell_at_300_k_w_per_m_k": {"1": 0.14, "2": 0.14, "3": 0.137, "4": 0.154, "5": 0.143, "6": 0.13}, "thermal_diffusivity_at_300_k_mm2_per_s": 0.108, "by_temperature_w_per_m_k": {"100 K": 0.131, "150 K": 0.137, "200 K": 0.139, "250 K": 0.14, "300 K": 0.141, "400 K": 0.142, "500 K": 0.142, "600 K": 0.142}, "notes_on_the_results": {"cautions": ["In cell 5, some interpolated modes away from Γ are imaginary, and are left out."]}}, "minimum_thermal_conductivity": {"method": "Cahill and Pohl's formula, for comparison, with the speeds of sound from Voigt's averages of VASP's r²SCAN+rVV10 elastic constants. For those a learned potential proposed how the ions follow a strain.", "known_error": "It reads high. For about 35 chalcogenides, the value at 300 K was a median 1.3 times the measured one, and 1.1 to 2.1 for eight in ten. Such cells' Young's moduli average about 14% under the measured ones, so the speeds are probably a little low.", "longitudinal_and_transverse_speeds_km_per_s": [2.13, 1.13], "at_300_k_w_per_m_k": 0.25, "at_high_temperature_w_per_m_k": 0.25}, "thermodynamics": {"method": "Our harmonic sums over the same r²SCAN+rVV10 modes of our DFT code, at constant volume.", "known_error": "They weren't checked against measurements. They leave out anharmonicity, expansion, the glass transition and the configurational entropy.", "heat_capacity_j_per_g_k": {"100 K": 0.235, "150 K": 0.278, "200 K": 0.302, "250 K": 0.315, "300 K": 0.323, "400 K": 0.332, "500 K": 0.337, "600 K": 0.339}, "vibrational_entropy_at_300_k_j_per_k_and_mole_of_atoms": 41.8, "zero_point_energy_mev_per_atom": 28.5}, "vibrations": {"method": "Our sums over the same harmonic r²SCAN+rVV10 modes and Allen–Feldman diffusivities of our DFT code, with the cells pooled. A participation ratio is 1 where all atoms share a mode's energy equally.", "known_error": "They weren't checked against measurements. In four cells of various glasses, VASP's wavenumbers agreed within about 5 cm⁻¹ (root mean square). So small a cell describes the lowest band poorly, and overstates a localised mode's participation ratio.", "columns": ["per cent of the modes", "their mean diffusivity in mm²/s", "per cent of the conductivity at 300 K", "their mean participation ratio at Γ", "per cent of the infrared intensity at Γ, by the Born charges of cells 1, 2, 5 and 6"], "by_wavenumber_per_cm": {"0 to 50": [20.0, 0.268, 52.8, 0.46, 2.0], "50 to 100": [24.4, 0.138, 33.1, 0.4, 5.5], "100 to 150": [17.6, 0.066, 11.2, 0.29, 5.9], "150 to 200": [3.9, 0.007, 0.3, 0.07, 2.9], "200 to 250": [11.3, 0.013, 1.3, 0.09, 12.1], "250 to 300": [9.8, 0.008, 0.7, 0.07, 9.2], "300 to 350": [4.9, 0.008, 0.3, 0.04, 21.4], "350 to 400": [5.2, 0.007, 0.3, 0.04, 17.5], "400 to 450": [1.1, 0.004, 0.0, 0.03, 4.7], "450 to 500": [0.9, 0.004, 0.0, 0.02, 8.7], "500 to 550": [0.8, 0.006, 0.0, 0.02, 10.1]}}, "dielectric_response": {"method": "Perturbation theory in r²SCAN+rVV10 by our DFT code, on one shifted k-point, with the ions' part from the harmonic modes at Γ. One soft mode can dominate that part in a cell, so these are medians over cells 1, 2, 5 and 6.", "known_error": "These weren't checked against measurements, and defect levels in a quenched cell's gap can inflate them. In 99 chalcogenide cells the electronic constant was a median 6% above that of a method in VASP, and the static one 9%. In cell 5, the program warned that the k-points may be too few for this response.", "electronic_dielectric_constant": 7.59, "static_dielectric_constant": 10.5, "mean_born_charges_e": {"P": 1.71, "Se": -0.28}}, "run_times": ["r²SCAN+rVV10 relaxation, perturbation theory with a field and Allen–Feldman sums in our DFT code, 4 runs (100 atoms): 1,000 to 1,498 s each on 16 vCPUs (AMD EPYC, Intel Xeon).", "r²SCAN+rVV10 relaxation, perturbation theory and Allen–Feldman sums in our DFT code, 2 runs (100 atoms): 965 to 1,057 s each on 16 vCPUs (AMD EPYC)."]}